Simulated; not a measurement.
{"formula": "LiZn(CO3)(OH)", "space_group": "Pmn2_1", "property": "refractive index and optical absorption", "method": {"name": "r²SCAN by independent particles, moved to HSE06's gap, without excitons, local fields, phonons or spin–orbit coupling", "program": "dft", "known_error": "In our tests on 54 crystals with direct gaps over 1.2 eV, it missed the refractive index measured below the gap by 3% on average, while Abbe numbers were about a quarter too high, and absorption near the edge was often only half the measured."}, "notes": ["Local fields, which are strong in a molecule or a molecular ion, would lower the index most along its bonds, and can halve the birefringence, though they hardly changed a carbonate's.", "The remaining notes are on the crystal's structure and ground state.", "The gap in r²SCAN is typically 20 to 30% too narrow, by our tests."], "values": {"refractive_index_at_long_wavelengths": 1.58, "electronic_permittivity": 2.49, "refractive_index_at_589_nm": 1.59, "refractive_index_at_589_nm_by_polarisation": {"along a": 1.5, "along b": 1.64, "along c": 1.62}, "birefringence_at_long_wavelengths": 0.136, "birefringence_at_589_nm": 0.142, "abbe_number": 65, "onset_of_direct_absorption_at_1_per_μm_eV": 6.69, "onset_above_band_gap_eV": 0.77, "onset_of_direct_absorption_at_10_per_μm_eV": 7.55, "direct_absorption_at_589_nm_per_μm": 0, "efficiency_of_an_ideal_solar_cell_0.5_μm_thick_by_direct_absorption_percent": 0.0}, "structure": {"cell": {"a": 3.305, "b": 5.292, "c": 9.531}, "sites": [["Li", "2a", 0, 0.1668, 0], ["Zn", "2a", 0, 0.4295, 0.338], ["H", "2a", 0, 0.6283, 0.029], ["C", "2a", 0, 0.9413, 0.2715], ["O", "2a", 0, 0.1485, 0.1996], ["O", "2a", 0, 0.5258, 0.9436], ["O", "2a", 0, 0.728, 0.2079], ["O", "2a", 0, 0.9549, 0.4061]], "relaxed_in": "r²SCAN", "starting_structure": "a calculated one from the Open Quantum Materials Database"}, "ground_state": {"method": "r²SCAN", "program": "dft", "energy_above_hull_meV_per_atom": 0, "magnetic_order": "none"}, "notes_on_the_results": {"notes": ["Every transition is moved up by 1.41 eV, which makes the least direct gap 5.93 eV, as in HSE06. That is also its band gap.", "The transition across r²SCAN's least direct gap, at Γ, is weak: its Kane energy 2|p|²/m is 0.18 eV, as a mean over polarisations (0.00 along a, 0.00 along b and 0.55 along c). The first transition at that point whose mean Kane energy is 1 eV or more lies 0.82 eV higher.", "Direct absorption that is under 1 per μm, but can still matter in a thick piece, begins at the least direct gap of 5.93 eV.", "Some polarisation reaches 1 per μm at 6.32 eV, and at 6.78 eV all of them do, a spread of 0.46 eV. By axis, it is first reached at 6.69 eV along a, 6.78 eV along b and 6.32 eV along c.", "Up to 13 eV, the mean ε₂, smoothed, has a peak of 3.4 at 9.5 eV.", "The onsets share the error of HSE06's gap. In our tests on crystals other than halides to which it gave 4 to 6 eV, HSE06 missed 14 measured band gaps by 0.4 eV on average, nearly always too narrow, and 28 edges of absorption by as much, either way."]}, "run_times": {"this_property": ["HSE06 single point with band energies (16 atoms, 30 k-points, bands at 6 k-points): 14 s on 16 vCPUs (AMD EPYC).", "r²SCAN single point with independent-particle optics, 2 runs (16 atoms, 96 k-points): 19 s (1 k-point for the optics, 28 empty bands) and 2.6 min (41 empty bands) on 4 vCPUs (AMD EPYC).", "Together these used 15 vCPU-minutes."]}}